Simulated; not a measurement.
{"formula": "CaY2Ni4Ga2", "space_group": "C2/m", "property": "relaxed structure and formation energy", "method": {"name": "r²SCAN", "program": "dft", "known_error": "On alloys and other crystals with few anions or none in our tests, it missed measured formation enthalpies by 0.05 eV per atom and volumes by 1.5% on average. Its competing phases and elements may have used any of our builds. Put on one zero, their energies agreed within 0.13 meV per atom in nine of ten, but about one magnetic run in fifty ended in another state."}, "notes": ["A learned potential took the relaxation's first steps, and DFT finished it. No distortion of lower symmetry was looked for, except any that an order of spins or orbitals brings, so the crystal may be unstable against one.", "The hull is built from a list of measured and predicted phases of these elements, in the same method. Most of those were relaxed by a learned potential and then loosely by DFT, which in a few left the potential's cell as it was.", "In our tests the cohesive energies of 22 transition metals missed by 0.4 eV per atom on average, and a compound carries its elements' errors in proportion.", "The states at the Fermi level are averaged over about 0.1 eV.", "A label such as Ni1 counts that element's sites, in the structure's order.", "Our list of phases has no other structure of this formula, so none was compared."], "structure": {"cell": {"a": 10.045, "b": 4.072, "c": 7.997, "beta": 99}, "sites": [["Ca", "2a", 0, 0, 0], ["Y", "4i", 0.3783, 0, 0.6207], ["Ni", "4i", 0.0886, 0, 0.6287], ["Ni", "4i", 0.2582, 0, 0.9133], ["Ga", "4i", 0.3183, 0, 0.2214]], "relaxed_in": "r²SCAN", "before_relaxation": {"source": "a calculated one from the Open Quantum Materials Database", "space_group": "C2/m", "cell": {"a": 10.051, "b": 4.081, "c": 8.073, "beta": 98.82}, "sites": [["Ca", "2a", 0, 0, 0], ["Y", "4i", 0.3787, 0, 0.6204], ["Ni", "4i", 0.0879, 0, 0.6266], ["Ni", "4i", 0.2604, 0, 0.9133], ["Ga", "4i", 0.3182, 0, 0.2229]]}}, "values": {"formation_energy_eV_per_atom": -0.5, "energy_above_hull_meV_per_atom": 14, "cohesive_energy_eV_per_atom": 4.35, "band_gap_eV": 0.0, "states_at_fermi_level_per_eV_per_atom": 0.62, "unenhanced_sommerfeld_coefficient_mJ_per_K2_per_mol_of_atoms": 1.45, "density_g_per_cm3": 6.09, "volume_Å3_per_atom": 17.95, "magnetic_order": "none", "dimensions_of_bonding": 3, "is_polar": false, "nearest_neighbours_Å": {"Ni–Ga": 2.37, "Ca–Ni": 2.79, "Y–Ni": 2.8}, "neighbours": {"Ca": "8 Ni (2 at 2.79, 4 at 3.16 and 2 at 3.23 Å, the nearest two 180° apart) and 6 Ga (2 at 3.40 and 4 at 3.41 Å)", "Y": "6 Ni at 2.80 to 2.93 Å, 4 Ga (1 at 3.11, 1 at 3.16 and 2 at 3.23 Å) and 3 Y (1 at 3.34 and 2 at 3.60 Å)", "Ni1": "2 Ga at 2.47 Å, 2 Ni at 2.50 and 2.62 Å, 5 Y (2 at 2.91, 1 at 2.92 and 2 at 2.93 Å) and 1 Ca at 3.23 Å", "Ni2": "3 Ga (2 at 2.37 and 1 at 2.44 Å), 3 Ni (2 at 2.48 and 1 at 2.62 Å), 3 Ca (1 at 2.79 and 2 at 3.16 Å) and 1 Y at 2.80 Å", "Ga": "5 Ni (2 at 2.37, 1 at 2.44 and 2 at 2.47 Å), 4 Y (1 at 3.11, 1 at 3.16 and 2 at 3.23 Å) and 3 Ca (1 at 3.40 and 2 at 3.41 Å) [distorted icosahedron]"}, "shortest_distances_of_other_pairs_Å": {"Ca–Y": 3.7}, "lowest_mixture_of_other_formulas": [{"formula": "Y3Ni6Ga2", "space_group": "Im-3m", "share_of_atoms": 0.707, "formation_energy_eV_per_atom": -0.524, "structure_is_from": "the Materials Project"}, {"formula": "Ca28Ga11", "space_group": "Imm2", "share_of_atoms": 0.124, "formation_energy_eV_per_atom": -0.362, "structure_is_from": "the Materials Project"}, {"formula": "YNiGa", "space_group": "Pnma", "share_of_atoms": 0.088, "formation_energy_eV_per_atom": -0.658, "structure_is_from": "the Materials Project"}, {"formula": "Ca3Ni4Ga4", "space_group": "I-43m", "share_of_atoms": 0.081, "formation_energy_eV_per_atom": -0.508, "structure_is_from": "the Materials Project"}], "energy_above_that_mixture_meV_per_atom": 14}, "notes_on_the_results": {"notes": ["The formation energy is relative to fcc Ca, hcp Y (ferromagnetic in r²SCAN, unlike the real metal; the moments lower that metal by about 40 meV per Y atom), ferromagnetic fcc Ni and α-Ga.", "No lower state came from starting with parallel or opposed spins."]}, "run_times": {"relaxation_and_ground_state": ["The learned potential PET-OMat, first guess at the structure, which DFT may not use (9 atoms): 7 s on 4 vCPUs (AMD EPYC).", "r²SCAN single point, 8 runs (9 atoms): from 9 s (200 k-points, light settings) to 42 s (200 k-points, spin-polarised, light settings) on 4 vCPUs (AMD EPYC), summing to 3.5 min.", "r²SCAN single point, 3 runs: from 14 s (9 atoms, 576 k-points) to 27 s (18 atoms, 100 k-points, spin-polarised, light settings) on 16 vCPUs (AMD EPYC), summing to 62 s.", "r²SCAN relaxation (9 atoms, 240 k-points, 6 steps): 18 s on 16 vCPUs (AMD EPYC).", "r²SCAN single point with band energies (9 atoms, 300 k-points, bands at 424 k-points): 20 s on 16 vCPUs (AMD EPYC).", "Together these used 41 vCPU-minutes."]}}